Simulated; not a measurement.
{"material": "amorphous Ga₀.₇La₀.₃O₁.₂₉N₀.₁₄ on GaN", "family": "amorphous insulators on GaN and silicon carbide", "design": {"channel": "GaN", "host": "Ga", "guest": "La", "share": 0.3, "nitrogen": 0.1}, "what": "one periodic stack of amorphous Ga₀.₇La₀.₃O₁.₂₉N₀.₁₄ and GaN(0001), with two interfaces", "formula": "Ga155La15H18N128O72", "method": "Quenched from the melt with the learned potential PET-MAD, and partly relaxed in r²SCAN with the channel's inner planes held. The barriers use this stack's line-up, HSE06 edges for the channel, and dielectric-dependent PBE0 edges for the vibrating glass. The channel is two mirrored halves, whose backs are capped with hydrogen and face each other across a gap.", "check_against_measurements": {"summary": "Barriers for holes were compared with 18 photoemission values from three groups, mostly of simple oxides on GaN. A change of insulator within one group's values was 0.63 eV off, against 1.03 eV for predicting no change, but among the metal oxides alone it was hardly better than predicting no change. Barriers for electrons failed the same check (1.6 eV off, no better than no change), and oxynitrides, the interface's own dipole and the other properties are unchecked.", "properties": {"barrier for holes": {"bar": "missed, with an error in a change of 0.63 eV, where 0.5 was allowed and predicting no change gives 1.03", "least_change_taken_as_resolved": "0.65 eV"}}, "failed": {"barrier for electrons": "an error in a change of 1.63 eV, against a bar of 0.50 and 1.60 for predicting no change"}}, "known_limit": "Against 12 measured cases on GaN and SiC, ten of this method's conduction edges were within about 0.8 eV, as often high as low. MgO's was about 3 eV too low, and that of an oxide of Al and Ti 1.5 eV too high. So a change in the barrier for electrons between insulators was no better than predicting none.", "caveats": ["By our own rule, a cell is partly crystallised if its cations' strongest Bragg peak is over half a perfect crystal's. Glassy ones have 0.15 to 0.4 of it, and some lie between.", "The hybrid's gaps of these glasses can miss those of real films by about 2 eV either way. Silica's is 9.9 eV against a measured 8.9 (Afanas'ev and Stesmans, 2000), and MgO's barriers on GaN are 2.3 eV for holes and 0.1 for electrons, against a measured 1.2 and 2.8 (Supardan and colleagues, 2019)."], "against_photoemission": "This very pair wasn't compared. In the check's Ga₂O₃ on GaN, the insulator's conduction edge over the channel's valence edge is 0.38 eV below one group's measured value, and the barrier for holes is within 0.1 eV of one group's measured value. Nitrogen moves the valence edge, and this design may miss by another amount.", "quench_ps": 13.8, "partly_crystallised": false, "strongest_bragg_peak_of_the_cations": 0.146, "barriers_ev": {"electrons": 1.095, "holes": 0.408}, "r2scan_gap_at_one_k_point_ev": 1.803, "largest_force_left_ev_angstrom": 0.147, "structure_from_learned_potential": {"lattice_angstrom": [[9.567, 5.524, 0.0], [-9.567, 5.524, 0.0], [0.0, 0.0, 47.969]], "sites_fractional": [["Ga", 0.0039, 0.5017, 0.5826], ["Ga", 0.1738, 0.8373, 0.5859], ["Ga", 0.002, 0.0025, 0.5849], ["Ga", 0.1728, 0.3343, 0.5839], ["Ga", 0.3365, 0.668, 0.5876], ["Ga", 0.3353, 0.1677, 0.5835], ["Ga", 0.5078, 0.5005, 0.5845], ["Ga", 0.6716, 0.8349, 0.5847], ["Ga", 0.5036, 0.0009, 0.5852], ["Ga", 0.666, 0.3288, 0.5829], ["Ga", 0.8477, 0.6684, 0.5832], ["Ga", 0.8386, 0.1672, 0.5827], ["N", 0.1726, 0.67, 0.5718], ["N", 0.3378, 0.0021, 0.5719], ["N", 0.1687, 0.1669, 0.571], ["N", 0.3402, 0.504, 0.573], ["N", 0.5021, 0.8319, 0.5726], ["N", 0.5011, 0.333, 0.5704], ["N", 0.676, 0.6685, 0.5722], ["N", 0.8363, 0.9992, 0.5706], ["N", 0.6694, 0.1638, 0.5705], ["N", 0.834, 0.4962, 0.5708], ["N", 0.0093, 0.8396, 0.5716], ["N", 0.0068, 0.3358, 0.5707], ["Ga", 0.1684, 0.6678, 0.531], ["Ga", 0.3338, 1.0, 0.5309], ["Ga", 0.1666, 0.1665, 0.5304], ["Ga", 0.3344, 0.5013, 0.5313], ["Ga", 0.4999, 0.8329, 0.5314], ["Ga", 0.4998, 0.3333, 0.5301], ["Ga", 0.6679, 0.6671, 0.531], ["Ga", 0.8337, 0.9995, 0.5303], ["Ga", 0.6665, 0.1657, 0.5303], ["Ga", 0.8331, 0.4993, 0.5301], ["Ga", 0.0019, 0.8349, 0.5307], ["Ga", 0.0008, 0.3335, 0.5302], ["N", 0.0, 0.5, 0.5174], ["N", 0.1667, 0.8333, 0.5174], ["N", 0.0, 0.0, 0.5174], ["N", 0.1667, 0.3333, 0.5174], ["N", 0.3333, 0.6667, 0.5174], ["N", 0.3333, 0.1667, 0.5174], ["N", 0.5, 0.5, 0.5174], ["N", 0.6667, 0.8333, 0.5174], ["N", 0.5, 0.0, 0.5174], ["N", 0.6667, 0.3333, 0.5174], ["N", 0.8333, 0.6667, 0.5174], ["N", 0.8333, 0.1667, 0.5174], ["Ga", 0.0, 0.5, 0.4766], ["Ga", 0.1667, 0.8333, 0.4766], ["Ga", 0.0, 0.0, 0.4766], ["Ga", 0.1667, 0.3333, 0.4766], ["Ga", 0.3333, 0.6667, 0.4766], ["Ga", 0.3333, 0.1667, 0.4766], ["Ga", 0.5, 0.5, 0.4766], ["Ga", 0.6667, 0.8333, 0.4766], ["Ga", 0.5, 0.0, 0.4766], ["Ga", 0.6667, 0.3333, 0.4766], ["Ga", 0.8333, 0.6667, 0.4766], ["Ga", 0.8333, 0.1667, 0.4766], ["N", 0.1667, 0.6667, 0.4633], ["N", 0.3333, 1.0, 0.4633], ["N", 0.1667, 0.1667, 0.4633], ["N", 0.3333, 0.5, 0.4633], ["N", 0.5, 0.8333, 0.4633], ["N", 0.5, 0.3333, 0.4633], ["N", 0.6667, 0.6667, 0.4633], ["N", 0.8333, 1.0, 0.4633], ["N", 0.6667, 0.1667, 0.4633], ["N", 0.8333, 0.5, 0.4633], ["N", 0.0, 0.8333, 0.4633], ["N", 1.0, 0.3333, 0.4633], ["Ga", 0.1667, 0.6667, 0.4225], ["Ga", 0.3333, 1.0, 0.4225], ["Ga", 0.1667, 0.1667, 0.4225], ["Ga", 0.3333, 0.5, 0.4225], ["Ga", 0.5, 0.8333, 0.4225], ["Ga", 0.5, 0.3333, 0.4225], ["Ga", 0.6667, 0.6667, 0.4225], ["Ga", 0.8333, 1.0, 0.4225], ["Ga", 0.6667, 0.1667, 0.4225], ["Ga", 0.8333, 0.5, 0.4225], ["Ga", 0.0, 0.8333, 0.4225], ["Ga", 1.0, 0.3333, 0.4225], ["N", 0.0, 0.5, 0.4091], ["N", 0.1667, 0.8333, 0.4091], ["N", 0.0, 0.0, 0.4091], ["N", 0.1667, 0.3333, 0.4091], ["N", 0.3333, 0.6667, 0.4091], ["N", 0.3333, 0.1667, 0.4091], ["N", 0.5, 0.5, 0.4091], ["N", 0.6667, 0.8333, 0.4091], ["N", 0.5, 0.0, 0.4091], ["N", 0.6667, 0.3333, 0.4091], ["N", 0.8333, 0.6667, 0.4091], ["N", 0.8333, 0.1667, 0.4091], ["Ga", 0.0, 0.5, 0.3683], ["Ga", 0.1667, 0.8333, 0.3683], ["Ga", 0.0, 0.0, 0.3683], ["Ga", 0.1667, 0.3333, 0.3683], ["Ga", 0.3333, 0.6667, 0.3683], ["Ga", 0.3333, 0.1667, 0.3683], ["Ga", 0.5, 0.5, 0.3683], ["Ga", 0.6667, 0.8333, 0.3683], ["Ga", 0.5, 0.0, 0.3683], ["Ga", 0.6667, 0.3333, 0.3683], ["Ga", 0.8333, 0.6667, 0.3683], ["Ga", 0.8333, 0.1667, 0.3683], ["N", 0.1667, 0.6667, 0.355], ["N", 0.3333, 1.0, 0.355], ["N", 0.1667, 0.1667, 0.355], ["N", 0.3333, 0.5, 0.355], ["N", 0.5, 0.8333, 0.355], ["N", 0.5, 0.3333, 0.355], ["N", 0.6667, 0.6667, 0.355], ["N", 0.8333, 1.0, 0.355], ["N", 0.6667, 0.1667, 0.355], ["N", 0.8333, 0.5, 0.355], ["N", 0.0, 0.8333, 0.355], ["N", 1.0, 0.3333, 0.355], ["H", 0.3333, 1.0, 0.3337], ["H", 0.1667, 0.1667, 0.3337], ["H", 0.3333, 0.5, 0.3337], ["H", 0.5, 0.8333, 0.3337], ["H", 0.6667, 0.6667, 0.3337], ["H", 0.6667, 0.1667, 0.3337], ["H", 0.8333, 0.5, 0.3337], ["H", 0.0, 0.8333, 0.3337], ["H", 1.0, 0.3333, 0.3337], ["Ga", 0.9965, 0.4943, 0.0005], ["Ga", 0.162, 0.8299, 0.0005], ["Ga", 0.9976, 0.9912, 0.9996], ["Ga", 0.1631, 0.327, 0.0019], ["Ga", 0.3259, 0.6595, 0.9988], ["Ga", 0.332, 0.1619, 0.0005], ["Ga", 0.4967, 0.4955, 0.0015], ["Ga", 0.6617, 0.8272, 0.9997], ["Ga", 0.4928, 0.9931, 0.0011], ["Ga", 0.664, 0.3271, 0.0029], ["Ga", 0.8296, 0.6627, 0.9998], ["Ga", 0.8286, 0.1587, 0.0007], ["N", 0.1617, 0.6613, 0.0133], ["N", 0.3295, 0.9969, 0.0139], ["N", 0.164, 0.1602, 0.0132], ["N", 0.3293, 0.4958, 0.0134], ["N", 0.4934, 0.8247, 0.0131], ["N", 0.4969, 0.3279, 0.0141], ["N", 0.6634, 0.6632, 0.0135], ["N", 0.8315, 0.9939, 0.0126], ["N", 0.6629, 0.1592, 0.0142], ["N", 0.8314, 0.4964, 0.0133], ["N", 0.9949, 0.8274, 0.0142], ["N", 0.995, 0.3263, 0.0137], ["Ga", 0.1665, 0.6662, 0.054], ["Ga", 0.3329, 0.9997, 0.0544], ["Ga", 0.1663, 0.1653, 0.0542], ["Ga", 0.3331, 0.5004, 0.0542], ["Ga", 0.4991, 0.8317, 0.0539], ["Ga", 0.4993, 0.3325, 0.0547], ["Ga", 0.6669, 0.6668, 0.0541], ["Ga", 0.8333, 0.999, 0.0538], ["Ga", 0.6663, 0.1653, 0.0547], ["Ga", 0.8339, 0.5006, 0.0543], ["Ga", 0.9995, 0.8327, 0.0543], ["Ga", 0.9991, 0.3325, 0.0544], ["N", 0.0, 0.5, 0.0675], ["N", 0.1667, 0.8333, 0.0675], ["N", 0.0, 0.0, 0.0675], ["N", 0.1667, 0.3333, 0.0675], ["N", 0.3333, 0.6667, 0.0675], ["N", 0.3333, 0.1667, 0.0675], ["N", 0.5, 0.5, 0.0675], ["N", 0.6667, 0.8333, 0.0675], ["N", 0.5, 0.0, 0.0675], ["N", 0.6667, 0.3333, 0.0675], ["N", 0.8333, 0.6667, 0.0675], ["N", 0.8333, 0.1667, 0.0675], ["Ga", 0.0, 0.5, 0.1083], ["Ga", 0.1667, 0.8333, 0.1083], ["Ga", 0.0, 0.0, 0.1083], ["Ga", 0.1667, 0.3333, 0.1083], ["Ga", 0.3333, 0.6667, 0.1083], ["Ga", 0.3333, 0.1667, 0.1083], ["Ga", 0.5, 0.5, 0.1083], ["Ga", 0.6667, 0.8333, 0.1083], ["Ga", 0.5, 0.0, 0.1083], ["Ga", 0.6667, 0.3333, 0.1083], ["Ga", 0.8333, 0.6667, 0.1083], ["Ga", 0.8333, 0.1667, 0.1083], ["N", 0.1667, 0.6667, 0.1216], ["N", 0.3333, 1.0, 0.1216], ["N", 0.1667, 0.1667, 0.1216], ["N", 0.3333, 0.5, 0.1216], ["N", 0.5, 0.8333, 0.1216], ["N", 0.5, 0.3333, 0.1216], ["N", 0.6667, 0.6667, 0.1216], ["N", 0.8333, 1.0, 0.1216], ["N", 0.6667, 0.1667, 0.1216], ["N", 0.8333, 0.5, 0.1216], ["N", 0.0, 0.8333, 0.1216], ["N", 1.0, 0.3333, 0.1216], ["Ga", 0.1667, 0.6667, 0.1624], ["Ga", 0.3333, 1.0, 0.1624], ["Ga", 0.1667, 0.1667, 0.1624], ["Ga", 0.3333, 0.5, 0.1624], ["Ga", 0.5, 0.8333, 0.1624], ["Ga", 0.5, 0.3333, 0.1624], ["Ga", 0.6667, 0.6667, 0.1624], ["Ga", 0.8333, 1.0, 0.1624], ["Ga", 0.6667, 0.1667, 0.1624], ["Ga", 0.8333, 0.5, 0.1624], ["Ga", 0.0, 0.8333, 0.1624], ["Ga", 1.0, 0.3333, 0.1624], ["N", 0.0, 0.5, 0.1758], ["N", 0.1667, 0.8333, 0.1758], ["N", 0.0, 0.0, 0.1758], ["N", 0.1667, 0.3333, 0.1758], ["N", 0.3333, 0.6667, 0.1758], ["N", 0.3333, 0.1667, 0.1758], ["N", 0.5, 0.5, 0.1758], ["N", 0.6667, 0.8333, 0.1758], ["N", 0.5, 0.0, 0.1758], ["N", 0.6667, 0.3333, 0.1758], ["N", 0.8333, 0.6667, 0.1758], ["N", 0.8333, 0.1667, 0.1758], ["Ga", 0.0, 0.5, 0.2166], ["Ga", 0.1667, 0.8333, 0.2166], ["Ga", 0.0, 0.0, 0.2166], ["Ga", 0.1667, 0.3333, 0.2166], ["Ga", 0.3333, 0.6667, 0.2166], ["Ga", 0.3333, 0.1667, 0.2166], ["Ga", 0.5, 0.5, 0.2166], ["Ga", 0.6667, 0.8333, 0.2166], ["Ga", 0.5, 0.0, 0.2166], ["Ga", 0.6667, 0.3333, 0.2166], ["Ga", 0.8333, 0.6667, 0.2166], ["Ga", 0.8333, 0.1667, 0.2166], ["N", 0.1667, 0.6667, 0.2299], ["N", 0.3333, 1.0, 0.2299], ["N", 0.1667, 0.1667, 0.2299], ["N", 0.3333, 0.5, 0.2299], ["N", 0.5, 0.8333, 0.2299], ["N", 0.5, 0.3333, 0.2299], ["N", 0.6667, 0.6667, 0.2299], ["N", 0.8333, 1.0, 0.2299], ["N", 0.6667, 0.1667, 0.2299], ["N", 0.8333, 0.5, 0.2299], ["N", 0.0, 0.8333, 0.2299], ["N", 1.0, 0.3333, 0.2299], ["H", 0.3333, 1.0, 0.2512], ["H", 0.1667, 0.1667, 0.2512], ["H", 0.3333, 0.5, 0.2512], ["H", 0.5, 0.8333, 0.2512], ["H", 0.6667, 0.6667, 0.2512], ["H", 0.6667, 0.1667, 0.2512], ["H", 0.8333, 0.5, 0.2512], ["H", 0.0, 0.8333, 0.2512], ["H", 1.0, 0.3333, 0.2512], ["O", 0.586, 0.4161, 0.9146], ["Ga", 0.9977, 0.0019, 0.6954], ["Ga", 0.3521, 0.8529, 0.645], ["O", 0.1627, 0.3253, 0.6234], ["Ga", 0.0015, 0.3338, 0.6354], ["Ga", 0.0536, 0.7408, 0.8801], ["O", 0.4098, 0.589, 0.6768], ["N", 0.6455, 0.6964, 0.8677], ["O", 0.2889, 0.6333, 0.9604], ["Ga", 0.1668, 0.1629, 0.9475], ["La", 0.6253, 0.1613, 0.7047], ["O", 0.9425, 0.1928, 0.7861], ["O", 0.9144, 0.5585, 0.8706], ["O", 0.6256, 0.2845, 0.6202], ["O", 0.5158, 0.0936, 0.8401], ["O", 0.7893, 0.6446, 0.7999], ["O", 0.3742, 0.17, 0.8766], ["La", 0.7288, 0.6714, 0.6469], ["O", 0.507, 0.4862, 0.9635], ["Ga", 0.8128, 0.3165, 0.9474], ["Ga", 0.4252, 0.1972, 0.8396], ["O", 0.2503, 0.8287, 0.874], ["Ga", 0.1508, 0.4667, 0.9459], ["Ga", 0.8223, 0.0074, 0.6413], ["O", 0.8641, 0.338, 0.7191], ["O", 0.1862, 0.6935, 0.6678], ["N", 0.8425, 0.1731, 0.6222], ["La", 0.9437, 0.1968, 0.8898], ["La", 0.0811, 0.838, 0.8131], ["O", 0.1688, 0.5326, 0.8506], ["La", 0.7188, 0.1242, 0.8112], ["O", 0.8623, 0.29, 0.8495], ["O", 0.4212, 0.7525, 0.7354], ["N", 0.5773, 0.3879, 0.8372], ["Ga", 0.8469, 0.6487, 0.7078], ["O", 0.6313, 0.7647, 0.7618], ["Ga", 0.5848, 0.8417, 0.8863], ["O", 0.159, 0.8392, 0.9631], ["O", 0.5749, 0.9614, 0.9122], ["O", 0.9843, 0.454, 0.9614], ["Ga", 0.2496, 0.5647, 0.6585], ["O", 0.0017, 0.0257, 0.6237], ["La", 0.3753, 0.1403, 0.7696], ["La", 0.5964, 0.8345, 0.6931], ["Ga", 0.5175, 0.5118, 0.8505], ["O", 0.0779, 0.7488, 0.917], ["O", 0.5277, 0.865, 0.8508], ["Ga", 0.2498, 0.2317, 0.8797], ["O", 0.4148, 0.6873, 0.9012], ["O", 0.6974, 0.8392, 0.623], ["N", 0.4938, 0.3338, 0.6764], ["O", 0.3871, 0.1139, 0.7212], ["O", 0.1387, 0.1717, 0.9111], ["O", 0.503, 0.3904, 0.7774], ["O", 0.7994, 0.1487, 0.9611], ["La", 0.1176, 0.334, 0.7144], ["Ga", 0.5655, 0.8941, 0.7559], ["O", 0.8321, 0.678, 0.9618], ["Ga", 0.4854, 0.4848, 0.6923], ["O", 0.5435, 0.0129, 0.7781], ["O", 0.8446, 0.9094, 0.6719], ["O", 0.4838, 0.9788, 0.9631], ["O", 0.4228, 0.9016, 0.6816], ["Ga", 0.2799, 0.5298, 0.8823], ["Ga", 0.217, 0.6237, 0.8155], ["O", 0.9053, 0.5915, 0.6753], ["O", 0.1918, 0.2036, 0.769], ["O", 0.3257, 0.1861, 0.6225], ["Ga", 0.4985, 0.3209, 0.6382], ["La", 0.6436, 0.6546, 0.9299], ["N", 0.337, 0.4152, 0.8651], ["La", 0.169, 0.2822, 0.8162], ["O", 0.2221, 0.5003, 0.7915], ["Ga", 0.1653, 0.1654, 0.6402], ["O", 0.3407, 0.6828, 0.627], ["Ga", 0.0072, 0.8141, 0.7486], ["O", 0.7331, 0.3342, 0.79], ["Ga", 0.9765, 0.4786, 0.8457], ["Ga", 0.3339, 0.2073, 0.6974], ["O", 0.7474, 0.2984, 0.6671], ["Ga", 0.7631, 0.7848, 0.787], ["Ga", 0.6766, 0.1592, 0.6392], ["O", 0.0848, 0.1724, 0.8564], ["O", 0.6947, 0.0366, 0.6661], ["La", 0.4213, 0.5405, 0.7651], ["O", 0.3405, 0.1879, 0.9603], ["O", 0.5017, 0.0012, 0.6242], ["O", 0.9474, 0.9084, 0.7736], ["O", 0.9917, 0.8389, 0.8577], ["N", 0.161, 0.1507, 0.6794], ["O", 0.2876, 0.8124, 0.8159], ["O", 0.8967, 0.6738, 0.621], ["Ga", 0.9937, 0.8105, 0.9432], ["O", 0.9714, 0.0921, 0.7258], ["O", 0.1463, 0.5374, 0.7322], ["Ga", 0.8395, 0.8276, 0.8764], ["O", 0.1815, 0.8816, 0.7634], ["O", 0.0259, 0.5825, 0.8119], ["O", 0.3604, 0.3863, 0.7207], ["O", 0.0135, 0.5008, 0.6214], ["O", 0.655, 0.8359, 0.9609], ["O", 0.2715, 0.1038, 0.8161], ["Ga", 0.6082, 0.7704, 0.8338], ["Ga", 0.0003, 0.0966, 0.7636], ["N", 0.9048, 0.6221, 0.7419], ["O", 0.4928, 0.604, 0.8164], ["La", 0.6761, 0.3382, 0.8803], ["O", 0.8052, 0.288, 0.9107], ["N", 0.0696, 0.4073, 0.6707], ["O", 0.0257, 0.9937, 0.9608], ["O", 0.7868, 0.9635, 0.8812], ["O", 0.1885, 0.8315, 0.6248], ["O", 0.7474, 0.9026, 0.8125], ["O", 0.8669, 0.799, 0.9133], ["La", 0.2381, 0.7662, 0.7183], ["Ga", 0.0401, 0.6626, 0.6417], ["O", 0.6743, 0.6346, 0.6974], ["Ga", 0.6406, 0.9857, 0.9478], ["Ga", 0.3866, 0.9076, 0.8476], ["Ga", 0.9122, 0.4242, 0.6845], ["O", 0.1356, 0.4447, 0.9084], ["O", 0.0002, 0.8485, 0.7098], ["La", 0.3121, 0.8225, 0.9282], ["La", 0.9454, 0.4564, 0.764], ["Ga", 0.5136, 0.336, 0.9481], ["O", 0.1537, 0.314, 0.9628], ["Ga", 0.6591, 0.4483, 0.8008], ["O", 0.6655, 0.0026, 0.726], ["O", 0.5398, 0.4928, 0.6223], ["O", 0.6605, 0.319, 0.9636]]}, "structure_after_r2scan": {"lattice_angstrom": [[9.567, 5.524, 0.0], [-9.567, 5.524, 0.0], [0.0, 0.0, 47.969]], "sites_fractional": [["Ga", 0.0031, 0.5024, 0.583], ["Ga", 0.1723, 0.8376, 0.586], ["Ga", 0.0007, 0.0029, 0.5851], ["Ga", 0.1714, 0.3346, 0.5842], ["Ga", 0.3355, 0.6686, 0.588], ["Ga", 0.334, 0.1682, 0.5838], ["Ga", 0.5069, 0.5011, 0.5847], ["Ga", 0.6706, 0.8352, 0.5847], ["Ga", 0.5021, 0.0012, 0.5855], ["Ga", 0.6646, 0.3291, 0.583], ["Ga", 0.8458, 0.6687, 0.5836], ["Ga", 0.8376, 0.1679, 0.583], ["N", 0.1717, 0.6706, 0.5718], ["N", 0.3366, 0.0026, 0.5719], ["N", 0.1677, 0.1675, 0.571], ["N", 0.3391, 0.5044, 0.5731], ["N", 0.501, 0.8324, 0.5726], ["N", 0.4999, 0.3333, 0.5703], ["N", 0.675, 0.6688, 0.5721], ["N", 0.8356, 0.0002, 0.5706], ["N", 0.6682, 0.1641, 0.5706], ["N", 0.8332, 0.4968, 0.5709], ["N", 0.0079, 0.8398, 0.5716], ["N", 0.0059, 0.3367, 0.5707], ["Ga", 0.1684, 0.6679, 0.5312], ["Ga", 0.3337, 0.0001, 0.5311], ["Ga", 0.1664, 0.1666, 0.5306], ["Ga", 0.3342, 0.5014, 0.5316], ["Ga", 0.4997, 0.833, 0.5316], ["Ga", 0.4996, 0.3333, 0.5303], ["Ga", 0.6679, 0.6671, 0.5311], ["Ga", 0.8337, 0.9997, 0.5305], ["Ga", 0.6663, 0.1657, 0.5304], ["Ga", 0.833, 0.4994, 0.5303], ["Ga", 0.0018, 0.835, 0.5309], ["Ga", 0.0009, 0.3337, 0.5304], ["N", 0.0, 0.5, 0.5174], ["N", 0.1667, 0.8333, 0.5174], ["N", 0.0, 0.0, 0.5174], ["N", 0.1667, 0.3333, 0.5174], ["N", 0.3333, 0.6667, 0.5174], ["N", 0.3333, 0.1667, 0.5174], ["N", 0.5, 0.5, 0.5174], ["N", 0.6667, 0.8333, 0.5174], ["N", 0.5, 0.0, 0.5174], ["N", 0.6667, 0.3333, 0.5174], ["N", 0.8333, 0.6667, 0.5174], ["N", 0.8333, 0.1667, 0.5174], ["Ga", 0.0, 0.5, 0.4766], ["Ga", 0.1667, 0.8333, 0.4766], ["Ga", 0.0, 0.0, 0.4766], ["Ga", 0.1667, 0.3333, 0.4766], ["Ga", 0.3333, 0.6667, 0.4766], ["Ga", 0.3333, 0.1667, 0.4766], ["Ga", 0.5, 0.5, 0.4766], ["Ga", 0.6667, 0.8333, 0.4766], ["Ga", 0.5, 0.0, 0.4766], ["Ga", 0.6667, 0.3333, 0.4766], ["Ga", 0.8333, 0.6667, 0.4766], ["Ga", 0.8333, 0.1667, 0.4766], ["N", 0.1667, 0.6667, 0.4633], ["N", 0.3333, 1.0, 0.4633], ["N", 0.1667, 0.1667, 0.4633], ["N", 0.3333, 0.5, 0.4633], ["N", 0.5, 0.8333, 0.4633], ["N", 0.5, 0.3333, 0.4633], ["N", 0.6667, 0.6667, 0.4633], ["N", 0.8333, 1.0, 0.4633], ["N", 0.6667, 0.1667, 0.4633], ["N", 0.8333, 0.5, 0.4633], ["N", 0.0, 0.8333, 0.4633], ["N", 1.0, 0.3333, 0.4633], ["Ga", 0.1667, 0.6667, 0.4225], ["Ga", 0.3333, 1.0, 0.4225], ["Ga", 0.1667, 0.1667, 0.4225], ["Ga", 0.3333, 0.5, 0.4225], ["Ga", 0.5, 0.8333, 0.4225], ["Ga", 0.5, 0.3333, 0.4225], ["Ga", 0.6667, 0.6667, 0.4225], ["Ga", 0.8333, 1.0, 0.4225], ["Ga", 0.6667, 0.1667, 0.4225], ["Ga", 0.8333, 0.5, 0.4225], ["Ga", 0.0, 0.8333, 0.4225], ["Ga", 1.0, 0.3333, 0.4225], ["N", 0.0, 0.5, 0.4091], ["N", 0.1667, 0.8333, 0.4091], ["N", 0.0, 0.0, 0.4091], ["N", 0.1667, 0.3333, 0.4091], ["N", 0.3333, 0.6667, 0.4091], ["N", 0.3333, 0.1667, 0.4091], ["N", 0.5, 0.5, 0.4091], ["N", 0.6667, 0.8333, 0.4091], ["N", 0.5, 0.0, 0.4091], ["N", 0.6667, 0.3333, 0.4091], ["N", 0.8333, 0.6667, 0.4091], ["N", 0.8333, 0.1667, 0.4091], ["Ga", 0.0, 0.5, 0.3683], ["Ga", 0.1667, 0.8333, 0.3683], ["Ga", 0.0, 0.0, 0.3683], ["Ga", 0.1667, 0.3333, 0.3683], ["Ga", 0.3333, 0.6667, 0.3683], ["Ga", 0.3333, 0.1667, 0.3683], ["Ga", 0.5, 0.5, 0.3683], ["Ga", 0.6667, 0.8333, 0.3683], ["Ga", 0.5, 0.0, 0.3683], ["Ga", 0.6667, 0.3333, 0.3683], ["Ga", 0.8333, 0.6667, 0.3683], ["Ga", 0.8333, 0.1667, 0.3683], ["N", 0.1667, 0.6667, 0.355], ["N", 0.3333, 1.0, 0.355], ["N", 0.1667, 0.1667, 0.355], ["N", 0.3333, 0.5, 0.355], ["N", 0.5, 0.8333, 0.355], ["N", 0.5, 0.3333, 0.355], ["N", 0.6667, 0.6667, 0.355], ["N", 0.8333, 1.0, 0.355], ["N", 0.6667, 0.1667, 0.355], ["N", 0.8333, 0.5, 0.355], ["N", 0.0, 0.8333, 0.355], ["N", 1.0, 0.3333, 0.355], ["H", 0.3333, 1.0, 0.3337], ["H", 0.1667, 0.1667, 0.3337], ["H", 0.3333, 0.5, 0.3337], ["H", 0.5, 0.8333, 0.3337], ["H", 0.6667, 0.6667, 0.3337], ["H", 0.6667, 0.1667, 0.3337], ["H", 0.8333, 0.5, 0.3337], ["H", 0.0, 0.8333, 0.3337], ["H", 1.0, 0.3333, 0.3337], ["Ga", 0.9969, 0.4973, 0.0003], ["Ga", 0.1624, 0.8325, 0.0001], ["Ga", 0.9985, 0.9946, 0.9993], ["Ga", 0.1637, 0.3303, 0.0017], ["Ga", 0.3267, 0.6628, 0.9985], ["Ga", 0.3324, 0.1649, 0.0001], ["Ga", 0.4976, 0.4988, 0.0013], ["Ga", 0.6623, 0.83, 0.9994], ["Ga", 0.4932, 0.9958, 0.0009], ["Ga", 0.6642, 0.3295, 0.0027], ["Ga", 0.8305, 0.666, 0.9993], ["Ga", 0.8293, 0.1617, 0.0005], ["N", 0.1622, 0.6639, 0.0132], ["N", 0.33, 0.9998, 0.0138], ["N", 0.165, 0.1635, 0.0132], ["N", 0.3301, 0.4987, 0.0134], ["N", 0.4941, 0.8275, 0.0131], ["N", 0.4974, 0.3306, 0.014], ["N", 0.6644, 0.6661, 0.0135], ["N", 0.8323, 0.9968, 0.0126], ["N", 0.6635, 0.1618, 0.0142], ["N", 0.8317, 0.4991, 0.0132], ["N", 0.9957, 0.8306, 0.0141], ["N", 0.9956, 0.3292, 0.0137], ["Ga", 0.1665, 0.6666, 0.0538], ["Ga", 0.3329, 0.0001, 0.0542], ["Ga", 0.1664, 0.1657, 0.054], ["Ga", 0.3332, 0.5008, 0.054], ["Ga", 0.499, 0.8319, 0.0537], ["Ga", 0.4992, 0.3327, 0.0545], ["Ga", 0.6671, 0.6673, 0.0539], ["Ga", 0.8334, 0.9993, 0.0536], ["Ga", 0.6662, 0.1655, 0.0545], ["Ga", 0.834, 0.501, 0.054], ["Ga", 0.9995, 0.833, 0.0541], ["Ga", 0.9991, 0.3328, 0.0543], ["N", 0.0, 0.5, 0.0675], ["N", 0.1667, 0.8333, 0.0675], ["N", 0.0, 0.0, 0.0675], ["N", 0.1667, 0.3333, 0.0675], ["N", 0.3333, 0.6667, 0.0675], ["N", 0.3333, 0.1667, 0.0675], ["N", 0.5, 0.5, 0.0675], ["N", 0.6667, 0.8333, 0.0675], ["N", 0.5, 0.0, 0.0675], ["N", 0.6667, 0.3333, 0.0675], ["N", 0.8333, 0.6667, 0.0675], ["N", 0.8333, 0.1667, 0.0675], ["Ga", 0.0, 0.5, 0.1083], ["Ga", 0.1667, 0.8333, 0.1083], ["Ga", 0.0, 0.0, 0.1083], ["Ga", 0.1667, 0.3333, 0.1083], ["Ga", 0.3333, 0.6667, 0.1083], ["Ga", 0.3333, 0.1667, 0.1083], ["Ga", 0.5, 0.5, 0.1083], ["Ga", 0.6667, 0.8333, 0.1083], ["Ga", 0.5, 0.0, 0.1083], ["Ga", 0.6667, 0.3333, 0.1083], ["Ga", 0.8333, 0.6667, 0.1083], ["Ga", 0.8333, 0.1667, 0.1083], ["N", 0.1667, 0.6667, 0.1216], ["N", 0.3333, 1.0, 0.1216], ["N", 0.1667, 0.1667, 0.1216], ["N", 0.3333, 0.5, 0.1216], ["N", 0.5, 0.8333, 0.1216], ["N", 0.5, 0.3333, 0.1216], ["N", 0.6667, 0.6667, 0.1216], ["N", 0.8333, 1.0, 0.1216], ["N", 0.6667, 0.1667, 0.1216], ["N", 0.8333, 0.5, 0.1216], ["N", 0.0, 0.8333, 0.1216], ["N", 1.0, 0.3333, 0.1216], ["Ga", 0.1667, 0.6667, 0.1624], ["Ga", 0.3333, 1.0, 0.1624], ["Ga", 0.1667, 0.1667, 0.1624], ["Ga", 0.3333, 0.5, 0.1624], ["Ga", 0.5, 0.8333, 0.1624], ["Ga", 0.5, 0.3333, 0.1624], ["Ga", 0.6667, 0.6667, 0.1624], ["Ga", 0.8333, 1.0, 0.1624], ["Ga", 0.6667, 0.1667, 0.1624], ["Ga", 0.8333, 0.5, 0.1624], ["Ga", 0.0, 0.8333, 0.1624], ["Ga", 1.0, 0.3333, 0.1624], ["N", 0.0, 0.5, 0.1758], ["N", 0.1667, 0.8333, 0.1758], ["N", 0.0, 0.0, 0.1758], ["N", 0.1667, 0.3333, 0.1758], ["N", 0.3333, 0.6667, 0.1758], ["N", 0.3333, 0.1667, 0.1758], ["N", 0.5, 0.5, 0.1758], ["N", 0.6667, 0.8333, 0.1758], ["N", 0.5, 0.0, 0.1758], ["N", 0.6667, 0.3333, 0.1758], ["N", 0.8333, 0.6667, 0.1758], ["N", 0.8333, 0.1667, 0.1758], ["Ga", 0.0, 0.5, 0.2166], ["Ga", 0.1667, 0.8333, 0.2166], ["Ga", 0.0, 0.0, 0.2166], ["Ga", 0.1667, 0.3333, 0.2166], ["Ga", 0.3333, 0.6667, 0.2166], ["Ga", 0.3333, 0.1667, 0.2166], ["Ga", 0.5, 0.5, 0.2166], ["Ga", 0.6667, 0.8333, 0.2166], ["Ga", 0.5, 0.0, 0.2166], ["Ga", 0.6667, 0.3333, 0.2166], ["Ga", 0.8333, 0.6667, 0.2166], ["Ga", 0.8333, 0.1667, 0.2166], ["N", 0.1667, 0.6667, 0.2299], ["N", 0.3333, 1.0, 0.2299], ["N", 0.1667, 0.1667, 0.2299], ["N", 0.3333, 0.5, 0.2299], ["N", 0.5, 0.8333, 0.2299], ["N", 0.5, 0.3333, 0.2299], ["N", 0.6667, 0.6667, 0.2299], ["N", 0.8333, 1.0, 0.2299], ["N", 0.6667, 0.1667, 0.2299], ["N", 0.8333, 0.5, 0.2299], ["N", 0.0, 0.8333, 0.2299], ["N", 1.0, 0.3333, 0.2299], ["H", 0.3333, 1.0, 0.2512], ["H", 0.1667, 0.1667, 0.2512], ["H", 0.3333, 0.5, 0.2512], ["H", 0.5, 0.8333, 0.2512], ["H", 0.6667, 0.6667, 0.2512], ["H", 0.6667, 0.1667, 0.2512], ["H", 0.8333, 0.5, 0.2512], ["H", 0.0, 0.8333, 0.2512], ["H", 1.0, 0.3333, 0.2512], ["O", 0.589, 0.423, 0.9146], ["Ga", 0.9952, 0.006, 0.6952], ["Ga", 0.3493, 0.8539, 0.6454], ["O", 0.1593, 0.3256, 0.6233], ["Ga", 0.999, 0.3345, 0.6359], ["Ga", 0.0561, 0.7521, 0.8793], ["O", 0.4075, 0.5913, 0.6774], ["N", 0.6447, 0.7058, 0.868], ["O", 0.2886, 0.6377, 0.9604], ["Ga", 0.1673, 0.1693, 0.947], ["La", 0.6192, 0.1643, 0.7047], ["O", 0.9422, 0.2027, 0.7859], ["O", 0.9164, 0.5693, 0.8702], ["O", 0.6225, 0.2837, 0.6201], ["O", 0.5156, 0.1017, 0.8396], ["O", 0.7929, 0.6573, 0.8004], ["O", 0.3758, 0.1809, 0.8765], ["La", 0.7272, 0.6734, 0.6475], ["O", 0.509, 0.4917, 0.9635], ["Ga", 0.812, 0.3201, 0.9471], ["Ga", 0.4254, 0.2059, 0.8395], ["O", 0.2516, 0.8392, 0.8736], ["Ga", 0.1508, 0.4718, 0.9456], ["Ga", 0.8183, 0.0073, 0.6414], ["O", 0.8532, 0.3431, 0.7195], ["O", 0.1844, 0.6956, 0.6677], ["N", 0.8404, 0.1742, 0.6224], ["La", 0.9437, 0.2055, 0.889], ["La", 0.0764, 0.842, 0.8124], ["O", 0.168, 0.5426, 0.8505], ["La", 0.7192, 0.1344, 0.811], ["O", 0.8617, 0.2992, 0.8495], ["O", 0.419, 0.7618, 0.736], ["N", 0.5771, 0.3968, 0.8369], ["Ga", 0.849, 0.6538, 0.7081], ["O", 0.6322, 0.7751, 0.7613], ["Ga", 0.5838, 0.8482, 0.8857], ["O", 0.1575, 0.8424, 0.9629], ["O", 0.5746, 0.9659, 0.9122], ["O", 0.9835, 0.4572, 0.9615], ["Ga", 0.2467, 0.5661, 0.6591], ["O", 0.9997, 0.0268, 0.6237], ["La", 0.3755, 0.1469, 0.7698], ["La", 0.5932, 0.8368, 0.694], ["Ga", 0.5172, 0.5207, 0.8501], ["O", 0.0798, 0.7619, 0.9161], ["O", 0.5234, 0.8689, 0.8504], ["Ga", 0.2507, 0.2417, 0.8792], ["O", 0.4122, 0.6949, 0.901], ["O", 0.6965, 0.8398, 0.6227], ["N", 0.4919, 0.334, 0.6763], ["O", 0.3841, 0.1157, 0.7213], ["O", 0.1412, 0.1829, 0.9108], ["O", 0.5087, 0.4003, 0.7766], ["O", 0.7988, 0.1527, 0.9613], ["La", 0.1235, 0.3376, 0.7145], ["Ga", 0.5649, 0.9038, 0.7561], ["O", 0.8329, 0.6835, 0.9616], ["Ga", 0.4857, 0.4867, 0.692], ["O", 0.5435, 0.026, 0.7774], ["O", 0.8415, 0.9107, 0.672], ["O", 0.4837, 0.9819, 0.963], ["O", 0.4203, 0.9056, 0.6817], ["Ga", 0.2782, 0.5385, 0.8819], ["Ga", 0.2165, 0.631, 0.8152], ["O", 0.9045, 0.5939, 0.6753], ["O", 0.1915, 0.2143, 0.7683], ["O", 0.3235, 0.1879, 0.6225], ["Ga", 0.4969, 0.3221, 0.6382], ["La", 0.6428, 0.6596, 0.9289], ["N", 0.3379, 0.4259, 0.8651], ["La", 0.1695, 0.2898, 0.8157], ["O", 0.2252, 0.5089, 0.7914], ["Ga", 0.1629, 0.1668, 0.6404], ["O", 0.3385, 0.683, 0.6272], ["Ga", 0.0064, 0.8239, 0.7486], ["O", 0.7376, 0.3456, 0.7909], ["Ga", 0.9763, 0.4876, 0.8452], ["Ga", 0.3322, 0.21, 0.6975], ["O", 0.7459, 0.299, 0.667], ["Ga", 0.7626, 0.7943, 0.7869], ["Ga", 0.6747, 0.1594, 0.6393], ["O", 0.0854, 0.1805, 0.8561], ["O", 0.6905, 0.0348, 0.6657], ["La", 0.4238, 0.5484, 0.7652], ["O", 0.341, 0.1941, 0.9602], ["O", 0.4989, 0.0009, 0.6243], ["O", 0.9472, 0.918, 0.7737], ["O", 0.9913, 0.8485, 0.8573], ["N", 0.1593, 0.1544, 0.6793], ["O", 0.2854, 0.8193, 0.8153], ["O", 0.8935, 0.6741, 0.6213], ["Ga", 0.993, 0.8167, 0.9427], ["O", 0.9714, 0.0979, 0.7257], ["O", 0.1445, 0.5389, 0.7314], ["Ga", 0.8397, 0.838, 0.8761], ["O", 0.1813, 0.8918, 0.7631], ["O", 0.0253, 0.5881, 0.8113], ["O", 0.3625, 0.3881, 0.7206], ["O", 0.0117, 0.5017, 0.6215], ["O", 0.655, 0.8395, 0.9609], ["O", 0.2715, 0.1127, 0.8159], ["Ga", 0.6097, 0.7797, 0.8336], ["Ga", 0.9995, 0.1048, 0.7636], ["N", 0.9105, 0.6315, 0.7423], ["O", 0.4992, 0.6137, 0.8156], ["La", 0.6801, 0.3497, 0.8796], ["O", 0.8018, 0.2913, 0.9107], ["N", 0.0668, 0.4084, 0.6711], ["O", 0.0269, 0.0005, 0.9607], ["O", 0.787, 0.9741, 0.8807], ["O", 0.1858, 0.8321, 0.6248], ["O", 0.7468, 0.9133, 0.8121], ["O", 0.8653, 0.8082, 0.9133], ["La", 0.2328, 0.77, 0.7189], ["Ga", 0.0372, 0.6635, 0.642], ["O", 0.6738, 0.6365, 0.6976], ["Ga", 0.6404, 0.989, 0.9476], ["Ga", 0.386, 0.9159, 0.8466], ["Ga", 0.9091, 0.4252, 0.6848], ["O", 0.1337, 0.4528, 0.9082], ["O", 0.9999, 0.8537, 0.7096], ["La", 0.312, 0.8279, 0.9273], ["La", 0.9438, 0.4586, 0.7637], ["Ga", 0.5148, 0.3417, 0.9478], ["O", 0.1545, 0.3198, 0.9628], ["Ga", 0.6622, 0.4597, 0.8009], ["O", 0.6659, 0.0099, 0.7259], ["O", 0.5397, 0.4947, 0.6223], ["O", 0.66, 0.3225, 0.9637]]}, "definitions": "The barrier for holes is the channel's valence edge less the insulator's, and that for electrons is the insulator's conduction edge less the channel's. By our own rule, the glass's valence edge passes over one filled level for every 20 anions, which in oxides usually puts it 0.2 to 0.7 eV under the highest, and with nitrogen can put it further. Its conduction edge passes over up to as many empty levels that are spread over fewer than ten atoms.", "run_times": ["r²SCAN and HSE06 on the channel's crystal (4 atoms): 11 s on 16 vCPUs (Intel Xeon).", "melt, quench and vibrations of the glass with PET-MAD, 6 runs (114 atoms): 2,826 to 3,160 s each on 4 vCPUs (AMD EPYC).", "r²SCAN relaxation of the glass in the DFT code, 6 runs (114 atoms): 248 to 647 s each on 16 vCPUs (AMD EPYC, Intel Xeon).", "levels of the glass in the DFT code, once with HSE06 and twice with dielectric-dependent PBE0, 6 runs (114 atoms): 462 to 918 s each on 16 vCPUs (AMD EPYC, Intel Xeon).", "melt and quench of the insulator on the channel with PET-MAD, 10 runs (298 atoms): 1,394 to 3,611 s each on 16 vCPUs (AMD EPYC).", "r²SCAN relaxation of the stack in the DFT code, 10 runs (388 atoms): 368 to 933 s each on 16 vCPUs (AMD EPYC, Intel Xeon)."]}